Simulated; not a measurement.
{"formula": "Na2TlBO3", "space_group": "Pmmn", "property": "refractive index and optical absorption", "method": {"name": "r²SCAN by independent particles, moved to HSE06's gap, without excitons, local fields, phonons or spin–orbit coupling", "program": "dft", "known_error": "In our tests on 54 crystals with direct gaps over 1.2 eV, it missed the refractive index measured below the gap by 3% on average, while Abbe numbers were about a quarter too high, and absorption near the edge was often only half the measured."}, "notes": ["If p, d or f levels of Tl form a band edge, spin–orbit coupling mixes them, which can shrink the spread between polarisations.", "The onsets share the error of HSE06's gap. In our tests on 56 compounds of Tl, Pb or Bi, HSE06 without spin–orbit coupling missed the measured gap by 0.5 eV on average, and was usually too wide.", "Coordinates of k are in the reciprocal axes of the conventional cell.", "The remaining notes are on the crystal's structure and ground state.", "The gap in r²SCAN is typically 20 to 30% too narrow, by our tests.", "With spin–orbit coupling a gap in r²SCAN is usually too narrow, so it needn't be nearer the real one than the gap without."], "caution": "Some of these results are doubtful; see the notes after them.", "values": {"refractive_index_at_long_wavelengths": 1.92, "electronic_permittivity": 3.69, "refractive_index_at_589_nm": 1.99, "refractive_index_at_589_nm_by_polarisation": {"along a": 2.03, "along b": 1.97, "along c": 1.96}, "birefringence_at_long_wavelengths": 0.054, "birefringence_at_589_nm": 0.067, "abbe_number": 19, "onset_of_direct_absorption_at_1_per_μm_eV": 3.71, "onset_above_band_gap_eV": 0.01, "onset_of_direct_absorption_at_10_per_μm_eV": 4.1, "direct_absorption_at_589_nm_per_μm": 0, "efficiency_of_an_ideal_solar_cell_0.5_μm_thick_by_direct_absorption_percent": 0.5}, "structure": {"origin_choice": 2, "cell": {"a": 5.596, "b": 6.061, "c": 5.589}, "sites": [["Na", "4e", 0.25, 0.5196, 0.1088], ["Tl", "2a", 0.25, 0.25, 0.5716], ["B", "2b", 0.25, 0.75, 0.6849], ["O", "2b", 0.25, 0.75, 0.4386], ["O", "4f", 0.5371, 0.25, 0.1856]], "relaxed_in": "r²SCAN", "starting_structure": "a calculated one, made by putting other elements into a structure from the Materials Project or the Crystallography Open Database and relaxing it with the learned potential PET-OMat"}, "ground_state": {"method": "r²SCAN", "program": "dft", "energy_above_hull_meV_per_atom": 15, "magnetic_order": "none"}, "notes_on_the_results": {"notes": ["Every transition is moved up by 0.67 eV, which makes the least direct gap 3.71 eV, as in HSE06. That is also its band gap.", "The transition across r²SCAN's least direct gap, at the zone-boundary point k = (0.5, 0.5, 0), is allowed: its Kane energy 2|p|²/m is 1.62 eV, as a mean over polarisations (2.9 along a, 2.0 along b and 0.00 along c). Several states lie at each end, and the Kane energy is summed over those at one end.", "Some polarisation reaches 1 per μm at 3.71 eV, and at 4.45 eV all of them do, a spread of 0.74 eV. By axis, it is first reached at 3.71 eV along a, 3.71 eV along b and 4.45 eV along c.", "Up to 11 eV, the mean ε₂, smoothed by 0.1 eV, has peaks of 6.6 at 7.0 eV, 2.1 at 8.5 eV and 3.3 at 10.2 eV.", "Spin–orbit coupling, which is left out, narrows the least direct gap by 0.21 eV, and may move the onsets by as much."]}, "run_times": {"this_property": ["HSE06 single point with band energies (14 atoms, 36 k-points, bands at 6 k-points): 8 s on 16 vCPUs (AMD EPYC).", "r²SCAN single point with independent-particle optics (14 atoms, 96 k-points, 48-point k-mesh for the optics, 94 bands, k·p interpolation between the k-points): 38 s on 4 vCPUs (Intel Xeon).", "r²SCAN single point with independent-particle optics (14 atoms, 96 k-points, 1 k-point for the optics, 23 empty bands): 13 s on 4 vCPUs (Intel Xeon).", "Together these used 5.5 vCPU-minutes."]}}